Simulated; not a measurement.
{"formula": "Ti2NbAl3", "space_group": "Cmmm", "property": "optical response and colour of a metal", "method": {"name": "r²SCAN", "program": "dft", "known_error": "In our tests on 21 metals, its reflectance near 633 nm missed the measured one by 4 percentage points in the median, but by 19 to 28 in copper, TiN and AuAl₂, and in an earlier test by 38 in VN."}, "notes": ["The spectrum is that of independent particles, without local fields or spin–orbit coupling. The free electrons' damping isn't calculated, but taken as 0.1 eV. The transitions between bands are smeared by 0.1 eV, and their lifetimes, which would smooth peaks and dips, are left out.", "A reflectance is a flat surface's at normal incidence, and the colour is that of its mirror reflection in daylight. They and ε are means over polarisations. The film is free-standing and has that mean ε, and the sunlight is AM1.5G. The sphere is far smaller than the wavelength, and a value for a range is a mean over photon energy.", "The lowest plasmon is taken as the first energy at which ε₁ rises through zero with an ε₂ under 2, or under 5 if that zero is sharp. The strongest peak of energy loss can lie far higher. Over 8 eV ε₁ often grazes zero, so the plasmon can be many eV wide, and another zero could have counted. Its energy hasn't been tested against measurement."], "values": {"unscreened_plasma_energy_of_free_electrons_eV": 4.83, "least_unscreened_plasma_energy_over_polarisations_eV": 4.57, "polarisation_of_plasmon_and_onset": "along c", "lowest_plasmon_eV": 16.33, "interband_onset_eV": null, "reflectance_percent": {"450 nm": 50, "550 nm": 50, "633 nm": 51, "650 nm": 51}, "permittivity_at_633_nm": {"ε1": 0.28, "ε2": 17}, "interband_ε2": {"0.5 eV": 67, "0.75 eV": 37, "1 eV": 28, "1.25 eV": 24, "1.5 eV": 21, "2 eV": 17, "3 eV": 14, "5 eV": 8.9}, "colour_CIELAB": {"L*": 76, "a*": 0, "b*": 1, "C*": 1}, "sunlight_absorbed_by_an_opaque_piece_percent": 42, "daylight_through_a_10_nm_film_percent": 26, "width_of_hyperbolic_range_eV": 0.0, "absorption_of_a_small_sphere_in_water_um2_per_um3": {"400 to 700 nm": 16, "700 to 1350 nm": 6.2}, "mean_interband_ε2_from_800_to_2500_nm": 32}, "structure": {"cell": {"a": 3.979, "b": 11.958, "c": 4.087}, "sites": [["Ti", "4i", 0, 0.3332, 0], ["Nb", "2a", 0, 0, 0], ["Al", "2c", 0.5, 0, 0.5], ["Al", "4j", 0, 0.1683, 0.5]], "relaxed_in": "r²SCAN", "starting_structure": "a calculated one from the Open Quantum Materials Database"}, "ground_state": {"method": "r²SCAN", "program": "dft", "energy_above_hull_meV_per_atom": 2, "magnetic_order": "none"}, "notes_on_the_results": {"notes": ["The free electrons' plasma energy is 4.83 eV (4.8 along a, 4.6 along b and 5.1 along c). The plasmon is given for light polarised along c, where the crystal conducts best. That polarisation's ε₁ first rises through zero at 2.93 eV, but with an ε₂ of 12 that is too damped to count as a plasmon. The lowest zero that is sharp, or has little loss, is the plasmon at 16.33 eV.", "Up to 8 eV, the mean ε₂ of the transitions between bands has a local peak of 12 at 6.5 eV. For light polarised along c, the ε₂ of the transitions between bands is already over 1 at 0.3 eV, the lowest energy that is looked at, so no onset is given. A clear window, in which it stays under 1 just above the plasmon, is looked for only where the plasmon lies under 5 eV.", "At 633 nm, by axis, ε is 0.73 + 17i along a, 0.48 + 17i along b and −0.38 + 18i along c.", "The absorption of a small sphere of it in water has no strong, clear peak between 0.5 and 5 eV, but rises to 46 μm² per μm³ by 5 eV. The sphere's plasmon needs ε₁ near −3.5 and a small ε₂.", "From 1.90 eV to 3.36 eV, ε₁ is negative for one polarisation and positive for another, and that is the widest of several such stretches. But to count as hyperbolic it has to be larger in size than ε₂ in both, and no such range is 0.05 eV wide. Within that stretch it comes nearest at 2.28 eV, where ε is 2.4 + 17i along a, 2.5 + 17i along b and −1.6 + 15i along c."]}, "run_times": {"this_property": ["r²SCAN single point with independent-particle optics (6 atoms, 648 k-points, 45 empty bands, k·p interpolation between the k-points): 12 min on 4 vCPUs (AMD EPYC)."]}}